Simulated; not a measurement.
{"formula": "Na3Sb3O6(AsO4)2", "space_group": "P2_1/c", "property": "orbital make-up of the electronic states", "method": {"name": "r²SCAN, with Löwdin's projections of the states", "program": "our DFT code", "known_error": "In our tests on 61 crystals, our DFT code and VASP agreed within 0.05 eV on a centre and 1 point on a share nine times in ten, but another choice of orbitals often changes a share by 10 to 60% of itself, and typically moves a centre by 0.1 eV, or by 0.3 for an early metal's d and 0.7 for a metal's p."}, "notes": ["Our DFT code projects the states on free atoms' orbitals, made orthogonal by Löwdin's method, and our own script averages over energy, so counts and shares are approximate.", "A shell's centre is the mean energy of the middle 80% of its filled states, over all its element's atoms, and its marks are the means around their 10% and 90% points. Its count includes its share of the bonds, so a formally empty shell has one too.", "What a shell has below the lowest energy that is counted, as in the 2s bands of N, O and F, is left out, so its count can be short.", "Energies are from the valence-band top, and states are counted down to −12 eV, or −17 for Sb 5s and As 4s. A shell may have gaps between its marks, so its centre is a mean and needn't be a level. Weight in a distant band can pull a mark far out, and the centre too.", "The shares of the highest filled and the lowest empty state are means over any states that are degenerate with them. Those within 0.3 eV can differ, since a flatter band nearby can outweigh that state.", "The rest of the states lies in shells that aren't named, such as most elements' outer s, or in no orbital, as between the atoms. Most metals' empty p shells aren't projected on, so their neighbours' counts and shares take in part of that weight.", "These states are calculated without spin–orbit coupling, which would split Sb 5p.", "The remaining notes are on the crystal's structure and ground state.", "The gap in r²SCAN is typically 20 to 30% too narrow, by our tests."], "values": {"filled_shells": {"Sb 5s": {"electrons_per_atom": 0.7, "centre_eV": -8.28, "lower_mark_eV": -9.9, "upper_mark_eV": -4.9}, "Sb 5p": {"electrons_per_atom": 1.1, "centre_eV": -4.81, "lower_mark_eV": -7.7, "upper_mark_eV": -2.4}, "As 4s": {"electrons_per_atom": 0.5, "centre_eV": -8.61, "lower_mark_eV": -9.8, "upper_mark_eV": -5.8}, "As 4p": {"electrons_per_atom": 1.2, "centre_eV": -4.72, "lower_mark_eV": -6.7, "upper_mark_eV": -2.4}, "O 2p": {"electrons_per_atom": 5.0, "centre_eV": -2.25, "lower_mark_eV": -6.1, "upper_mark_eV": -0.5}}, "shares_within_0.3_eV_of_the_valence_band_top_percent": {"O 2p": 98, "the rest": 2}, "shares_within_0.3_eV_of_the_conduction_band_bottom_percent": {"Sb 5s": 35, "O 2p": 26, "As 4s": 5, "As 4p": 1, "Sb 5p": 1, "the rest": 32}, "shares_of_the_highest_filled_state_percent": {"O 2p": 98, "the rest": 2}, "shares_of_the_lowest_empty_state_percent": {"Sb 5s": 35, "O 2p": 24, "As 4s": 5, "As 4p": 1, "the rest": 34}}, "structure": {"cell": {"a": 6.469, "b": 7.284, "c": 12.533, "beta": 107.37}, "sites": [["Na", "2a", 0, 0, 0], ["Na", "4e", 0.4613, 0.2117, 0.0671], ["Sb", "2c", 0, 0, 0.5], ["Sb", "4e", 0.0232, 0.2408, 0.253], ["As", "4e", 0.416, 0.7348, 0.161], ["O", "4e", 0.0335, 0.7028, 0.9053], ["O", "4e", 0.0661, 0.006, 0.8022], ["O", "4e", 0.1016, 0.1884, 0.4155], ["O", "4e", 0.2945, 0.7259, 0.762], ["O", "4e", 0.3171, 0.5322, 0.0938], ["O", "4e", 0.3301, 0.1893, 0.2557], ["O", "4e", 0.3895, 0.5968, 0.571]], "relaxed_in": "r²SCAN", "starting_structure": "a calculated one from the Materials Project"}, "ground_state": {"method": "r²SCAN", "program": "our DFT code", "energy_above_hull_meV_per_atom": 0, "magnetic_order": "none"}, "run_times": {"this_property": ["Our DFT code, r²SCAN single point with density of states (44 atoms, 48 k-points, 360-point k-mesh for the density of states): 2.2 min on 16 vCPUs (AMD EPYC)."]}}